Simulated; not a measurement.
{"formula": "MgNi2WO6", "space_group": "R3", "property": "orbital make-up of the electronic states", "method": {"name": "r²SCAN+U (U = 2.4 eV on Ni and 3 eV on W), with Löwdin's projections of the states", "program": "our DFT code", "known_error": "In our tests on eleven compounds of Cr to Ni, VASP's U, which acts on other orbitals than our DFT code's, gave the d states 1 to 9 points more of the valence edge, in one made the lowest empty state another band's, and moved the d states' centre up by up to 0.4 eV and the anion's p down by up to 0.6 in the five where those were compared, while another choice of orbitals often changes a share by 10 to 60% of itself."}, "notes": ["Our DFT code projects the states on free atoms' orbitals, made orthogonal by Löwdin's method, and our own script averages over energy, so counts and shares are approximate.", "A shell's centre is the mean energy of the middle 80% of its filled states, over all its element's atoms, and its marks are the means around their 10% and 90% points. Its count includes its share of the bonds, so a formally empty shell has one too.", "What a shell has below the lowest energy that is counted, as in the 2s bands of N, O and F, is left out, so its count can be short.", "Energies are from the valence-band top, and states are counted down to −12 eV. A shell may have gaps between its marks, so its centre is a mean and needn't be a level. Weight in a distant band can pull a mark far out, and the centre too.", "The U lowers the filled states of the shell that it acts on and raises the empty ones, so these figures depend on its size.", "The shares of the highest filled and the lowest empty state are means over any states that are degenerate with them. Those within 0.3 eV can differ, since a flatter band nearby can outweigh that state.", "The rest of the states lies in shells that aren't named, such as most elements' outer s, or in no orbital, as between the atoms. Most metals' empty p shells aren't projected on, so their neighbours' counts and shares take in part of that weight.", "These states are calculated without spin–orbit coupling, which would split W 5d.", "The remaining notes are on the crystal's structure and ground state.", "In our tests on oxides of divalent Mn or Ni, the gap in r²SCAN with a U was mostly too narrow, by up to 1.8 eV.", "r²SCAN+U can choose the wrong magnetic order, or give one to a crystal that really has none."], "values": {"filled_shells": {"Ni 3d": {"electrons_per_atom": 8.2, "centre_eV": -2.6, "lower_mark_eV": -5.3, "upper_mark_eV": -0.8}, "W 5d": {"electrons_per_atom": 2.9, "centre_eV": -5.04, "lower_mark_eV": -6.2, "upper_mark_eV": -2.3}, "O 2p": {"electrons_per_atom": 5.1, "centre_eV": -3.13, "lower_mark_eV": -5.8, "upper_mark_eV": -0.8}}, "shares_within_0.3_eV_of_the_valence_band_top_percent": {"O 2p": 67, "Ni 3d": 30, "W 5d": 2, "the rest": 2}, "shares_within_0.3_eV_of_the_conduction_band_bottom_percent": {"W 5d": 56, "O 2p": 20, "Ni 3d": 17, "the rest": 7}, "shares_of_the_highest_filled_state_percent": {"O 2p": 67, "Ni 3d": 29, "W 5d": 2, "the rest": 2}, "shares_of_the_lowest_empty_state_percent": {"W 5d": 58, "O 2p": 18, "Ni 3d": 16, "the rest": 8}}, "structure": {"cell": {"a": 5.095, "c": 13.888}, "sites": [["Mg", "3a", 0, 0, 0], ["Ni", "3a", 0, 0, 0.2076], ["Ni", "3a", 0, 0, 0.7053], ["W", "3a", 0, 0, 0.506], ["O", "9b", 0, 0.3605, 0.7735], ["O", "9b", 0.0053, 0.7096, 0.6011]], "relaxed_in": "r²SCAN+U (U = 2.4 eV on Ni and 3 eV on W)", "starting_structure": "a calculated one from the Alexandria database"}, "ground_state": {"method": "r²SCAN+U", "program": "our DFT code", "energy_above_hull_meV_per_atom": 63, "magnetic_order": "antiferromagnetic"}, "run_times": {"this_property": ["Our DFT code, r²SCAN+U single point with density of states (20 atoms, 6×6×6 k-mesh, 13×13×13 k-mesh for the density of states, spin-polarised): 3.3 min on 16 vCPUs (Intel Xeon)."]}}